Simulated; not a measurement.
{"step": "Ta(CH3O)4(NH3)* → Ta(CH3O)4(NH2)* + H*", "face": "ε-TaN(10-11)", "about": "Part of a network of reactions for the thermal atomic layer deposition of TaN on itself. The slab was cut from the crystal at rev-vdW-DF2's lattice (a = 5.210, c = 2.913 Å), and is 9.2 Å thick, with its lowest 58% of atoms held and N outermost. In rev-vdW-DF2 it had the lowest surface energy of 12 endings with the film's own formula, of 4 low-index faces that aren't polar, each in its smallest cell. In rev-vdW-DF2's tests of this slab with Cl, CO and an adatom, a finer k-mesh than the energies' moved an energy of adsorption by up to 0.02 eV (0.7%), a wider cell (where the site was the same) by 0.006 eV (0.3%), and more held layers by 0.03 eV (1.1%), where the percentages are of those energies' mean size. Vibrations are taken on a rigid slab, so by the reduced mass the stretch of a bond to one of its N, other than H's, can be a quarter or more too low. The film is taken to be this form of the crystal, though it may grow in another, or be amorphous.", "method": "Plane-wave PAW DFT in our DFT code. rev-vdW-DF2 made the structures and vibrations, from starts that learned potentials proposed, and r²SCAN+rVV10, optB88-vdW and RPBE are single points on those structures. optB88-vdW is close kin to rev-vdW-DF2, so their agreement shows little, and RPBE has no dispersion, so it binds large fragments too weakly. A star marks what is adsorbed. Each fragment is alone in its cell on a clean face, where a film that grows is crowded and rough. Energies are electronic, with no zero-point energy unless they say so. The slab is Ta84N84, with its lowest 98 atoms held, in a cell of 1.96 nm² by 27.5 Å, with a dipole correction. Its k-mesh is 2×2 shifted for structures and 2×2 shifted for energies, which are extrapolated from a Gaussian smearing of 0.2 eV. Each energy had a search for lower electronic states. rev-vdW-DF2's also tested for a magnet, and the other methods have spin only where it found one. Wavenumbers are with the slab held still, so by the reduced mass the stretch of a bond to one of its atoms is too low, by up to about half where that atom is much the lighter. Reactants and products are each at their lowest found, and apart, from runs that aren't among those timed here. Atoms count as bonded within 1.22 times the sum of their covalent radii plus 0.1 Å, and hollows of different stacking aren't told apart.", "search": "The learned potential PET-MAD began 18 scans and 40 guesses with the bonds half made, and refined the lowest, which it also tried at 24 other places. Another learned potential climbed from 32 copies of the lowest tops. DFT tried 2 of the lowest paths, and a lower one may exist. Moves between sites and conformers are taken to be faster than the step. One calculator jumped between all these structures, which is the likely cause of any warning on its trajectory's energy.", "known_errors": ["Against 15 barriers of small molecules on Ru, Rh, Ir and NiAl, derived from measurements (three are those of functionals that match molecular beams, one of them RPBE), the mean absolute error was 0.41 eV (46% of the mean size) in rev-vdW-DF2, 0.50 (55%) in r²SCAN+rVV10, 0.35 (39%) in optB88-vdW and 0.16 (18%) in RPBE. On average rev-vdW-DF2 put the 7 from the gas 0.56 eV (77%) too low, the 5 splittings on the surface 0.29 eV (31%) too low and the 3 recombinations 0.28 eV (22%) too high. In rev-vdW-DF2, 29 differences between them of over 0.2 eV (0.87 on average) were 58% off, and 86% had the right sign. So rev-vdW-DF2 missed our pass mark (0.2 eV and 25%, with differences under 50% off and 85% right in sign). RPBE met it. Trends between faces are barely tested. No measured case had a halogen, a precursor or a large ligand, or was on Mo or a silicide.", "In all 26 whole reactions that were checked against tabulated enthalpies (of metal halides, carbonyls and RuO₄), all four methods put the way from the gaseous precursor to the film too far uphill, by a mean 1.6 to 1.9 eV a molecule (47% to 57% of the mean size). Their spread doesn't show this error, and how it's shared among the steps is unknown.", "A random 162 steps were searched again on PET-MAD alone, about three times as hard and from another seed. In rev-vdW-DF2 its top was over 0.1 eV lower (about 14% of a typical barrier) in 24, and that much higher in 11. Only 10 of the lower ones were converged saddles that lead to the products, and those were at most 0.5 eV lower.", "As a test of the program alone, VASP made r²SCAN+rVV10 single points on the same structures for 1099 steps of smaller fragments without spin. Its barriers differed from our DFT code's by a mean 0.004 eV (0.6% of their mean size), and by at most 0.03."], "outcome": "The top is a saddle that was converged on DFT's forces, with a negative curvature along its mode. DFT relaxations from its two sides gave the structures before and after it. Those could stop at 0.05 eV/Å, so either may be a shelf and no true minimum.", "top_above_the_reactants_eV": {"rev-vdW-DF2": 0.98, "r²SCAN+rVV10": 0.99, "optB88-vdW": 0.99, "RPBE": 0.99, "range": "0.01 eV, 1% of their mean size (0.01 eV without RPBE)"}, "reaction_energy_eV": {"rev-vdW-DF2": -0.91, "r²SCAN+rVV10": -0.94, "optB88-vdW": -0.89, "RPBE": -0.6, "range": "0.34 eV, 41% of their mean size (0.05 eV without RPBE)", "signs": "agree"}, "rates": {"about": "By transition-state theory, at kT/h over the highest in free energy of the top and the two sides, with no tunnelling, diffusion or count of equivalent paths. Where two fragments meet, a constant is per site, and is to be multiplied by both coverages. The adsorbate's atoms vibrate harmonically on a rigid slab, with imaginary modes and those under 50 cm⁻¹ raised to that, which understates the entropy of what is loosely bound.", "°C": [200, 300, 400], "forward": {"rev-vdW-DF2_zero_point_change_to_the_top_eV": -0.16, "rev-vdW-DF2_prefactor_over_the_top_at_300_°C_per_s": "9.3e+12", "log10_rate_constant_per_s": {"rev-vdW-DF2": [4.2, 5.8, 6.9], "r²SCAN+rVV10": [4.0, 5.6, 6.8], "optB88-vdW": [4.1, 5.7, 6.8], "RPBE": [4.0, 5.6, 6.8], "range": [0.2, 0.2, 0.1], "range_without_RPBE": [0.2, 0.2, 0.1]}}, "backward": {"rev-vdW-DF2_zero_point_change_to_the_top_eV": 0.02, "rev-vdW-DF2_prefactor_over_the_top_at_300_°C_per_s": "3.9e+12", "log10_rate_constant_per_s": {"rev-vdW-DF2": [-7.7, -4.1, -1.6], "r²SCAN+rVV10": [-8.2, -4.5, -2.0], "optB88-vdW": [-7.6, -4.0, -1.6], "RPBE": [-4.6, -1.6, 0.5], "range": [3.6, 2.9, 2.5], "range_without_RPBE": [0.6, 0.5, 0.4]}}}, "in_rev-vdW-DF2": {"apart": {"Ta(CH3O)4(NH3)*": "Ta to 1 N and 4 Ta; O to 1 Ta (×3)", "Ta(CH3O)4(NH2)*": "Ta to 2 N and 4 Ta; O to 2 Ta; O to 1 Ta (×2); N to 1 Ta", "H*": "H to 2 Ta"}, "along_the_path": {"before": {"eV_against_the_top_on_the_structures_mesh": -0.98, "parting_N22–H24_Å": 1.03, "bonded": "Ta to 1 N and 4 Ta; O to 1 Ta (×3)"}, "top": {"eV_against_the_top_on_the_structures_mesh": 0.0, "parting_N22–H24_Å": 1.69, "bonded": "Ta to 1 N and 4 Ta; O to 1 Ta (×3); H to 1 N"}, "after": {"eV_against_the_top_on_the_structures_mesh": -0.17, "parting_N22–H24_Å": 2.49, "bonded": "Ta to 1 N and 4 Ta; O to 1 Ta (×3); H to 1 N and 1 Ta"}}, "at_the_top": {"bonds_to_the_slab_Å": {"Ta1–N(s)": [2.19], "Ta1–Ta(s)": [2.89, 3.08, 3.4, 3.4], "O6–Ta(s)": [2.06], "O16–Ta(s)": [2.1], "O21–Ta(s)": [2.09], "H24–N(s)": [1.13]}, "own_bonds_Å": {"Ta1–O6": 2.21, "C2–O6": 1.44, "Ta1–O11": 1.98, "C7–O11": 1.4, "Ta1–O16": 2.17, "C12–O16": 1.44, "Ta1–O21": 2.11, "C17–O21": 1.44, "Ta1–N22": 2.12}, "bader_charge_e": -0.25, "bader_charges_e": {"Ta1": 2.26, "C2": 0.47, "O6": -1.17, "C7": 0.55, "O11": -1.13, "C12": 0.46, "O16": -1.15, "C17": 0.46, "O21": -1.15, "N22": -1.2}, "work_function_eV": {"clean": 4.27, "with_it": 3.65}, "d_band_centre_of_the_bonded_atoms_when_clean_eV": 0.9, "largest_move_of_a_slab_atom_Å": 0.2, "wavenumbers_cm-1": "142i 53 63 72 91 95 113 127 137 147 155 167 179 193 201 202 213 228 267 280 285 310 336 339 349 382 434 446 455 488 506 620 722 874 967 988 1002 1018 1080 1124 1126 1129 1131 1140 1141 1148 1149 1398 1404 1407 1423 1423 1429 1432 1437 1440 1442 1446 1448 1485 1745 2874 2919 2924 2933 2940 2944 2983 3009 3011 3026 3035 3039 3345 3433", "structure_Å": "Ta1 0.00 0.00 1.46; C2 -2.41 1.90 2.66; H3 -2.18 1.31 3.56; H4 -2.02 2.93 2.75; H5 -3.50 1.95 2.52; O6 -1.81 1.27 1.52; C7 0.24 0.46 4.57; H8 0.02 1.54 4.56; H9 -0.24 0.02 5.46; H10 1.34 0.34 4.68; O11 -0.22 -0.19 3.41; C12 -2.64 -1.53 2.43; H13 -3.51 -0.87 2.30; H14 -2.99 -2.57 2.41; H15 -2.12 -1.31 3.37; O16 -1.71 -1.32 1.35; C17 0.45 -2.99 2.40; H18 1.28 -3.71 2.47; H19 -0.42 -3.49 1.96; H20 0.20 -2.59 3.39; O21 0.89 -1.91 1.56; N22 1.08 1.78 1.89; H23 0.67 2.45 2.54; H24 1.41 2.26 0.31; H25 2.04 1.60 2.20; Ta(s) 0.32 0.71 -1.32; Ta(s) -2.03 -1.66 -0.70; Ta(s) -2.23 1.71 -0.44; Ta(s) 1.27 -2.02 -0.49; N(s) 1.70 -0.05 0.08; N(s) 1.41 2.59 -0.77"}}, "notes": ["Whatever has over nine atoms other than H is in a wider cell than the rest. Each energy is taken against its own cell's clean slab."], "run_times": ["a search for a fragment's poses with the learned potential PET-MAD (193 atoms): 1,954 s on 16 vCPUs (AMD EPYC).", "a search for a step's saddles with the learned potential PET-MAD (193 atoms): 2,208 s on 16 vCPUs (Intel Xeon).", "rev-vdW-DF2 search for a saddle and its ends in our DFT code, with the learned potential PET-MAD choosing the steps (193 atoms): 5,755 s on 16 vCPUs (AMD EPYC).", "rev-vdW-DF2 relaxation of a slab in our DFT code (168 atoms): 202 s on 16 vCPUs (Intel Xeon).", "a run of our DFT code that needed more memory, 2 runs (168 to 193 atoms): 312 to 409 s each on 16 vCPUs (AMD EPYC).", "rev-vdW-DF2 single point on a slab in our DFT code, with a search for lower electronic states, 2 runs (168 to 193 atoms): 558 to 890 s each on 32 vCPUs (AMD EPYC).", "r²SCAN+rVV10 single point on a slab in our DFT code, with a search for lower electronic states, 2 runs (168 to 193 atoms): 1,000 to 2,108 s each on 16 vCPUs (Intel Xeon).", "optB88-vdW single point on a slab in our DFT code, with a search for lower electronic states, 2 runs (168 to 193 atoms): 496 to 723 s each on 16 vCPUs (Intel Xeon).", "RPBE single point on a slab in our DFT code, with a search for lower electronic states, 2 runs (168 to 193 atoms): 431 to 559 s each on 16 vCPUs (Intel Xeon).", "rev-vdW-DF2 single point on a slab in our DFT code, with a search for lower electronic states (168 atoms): 192 s on 16 vCPUs (AMD EPYC).", "searches for saddles and their ends with a learned potential, and not DFT (193 atoms): 53 s on one shared H100.", "rev-vdW-DF2 force constants of an adsorbate by finite differences in our DFT code, 5 runs (193 atoms): 3,038 to 10,271 s each on 16 vCPUs (AMD EPYC, Intel Xeon)."]}